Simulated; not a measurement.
{"formula": "Cs2PbO3", "space_group": "Cmcm", "property": "band gap", "method": {"name": "HSE06, without phonons or spin–orbit coupling, but for the values that name the coupling", "program": "dft", "known_error": "In our tests on 150 semiconductors to which it gave 1 to 4 eV, HSE06 missed the measured gap by 0.3 eV on average, and was up to about 1 eV too narrow in ionic ones."}, "notes": ["HSE06's band edges were sought on its k-mesh, at points where the ground state's bands lie at or near their edges, and where its own levels pointed to a narrower gap. So a place that symmetry doesn't fix is usually taken from those bands, and is only rough.", "The change that spin–orbit coupling makes to the gap is from HSE06 made self-consistent with it.", "Coordinates of k are in the reciprocal axes of the conventional cell."], "structure": {"cell": {"a": 11.377, "b": 7.846, "c": 6.087}, "sites": [["Cs", "8g", 0.1627, 0.146, 0.25], ["Pb", "4c", 0, 0.5888, 0.25], ["O", "4c", 0, 0.8489, 0.25], ["O", "8e", 0.3757, 0, 0]], "relaxed_in": "r²SCAN", "starting_structure": "a calculated one from the Materials Project"}, "values": {"band_gap_eV": 2.88, "gap_type": "indirect, but nearly direct", "valence_top_at": "near k = (0.67, 0, 0)", "conduction_bottom_at": "Γ", "least_direct_gap_eV": 2.89, "least_direct_gap_at": "Γ", "band_gap_with_spin_orbit_eV": 2.88, "least_direct_gap_with_spin_orbit_eV": 2.9}, "ground_state": {"method": "r²SCAN", "program": "dft", "energy_above_hull_meV_per_atom": 0, "band_gap_eV": 2.05, "band_gap_with_spin_orbit_eV": 2.07, "magnetic_order": "none"}, "notes_on_the_results": {"notes": ["The remaining notes are on the crystal's structure and ground state.", "The crystal's relaxation began in space group Cmc2_1 with 12 atoms in the primitive cell, and ended within 0.03 Å of the higher symmetry of space group Cmcm."]}, "run_times": {"this_property": ["HSE06 single point with band energies, 2 runs (12 atoms): 24 s (3×3×3 k-mesh, bands at 1 k-point) and 36 s (36 k-points, bands at 5 k-points) on 16 vCPUs (AMD EPYC).", "HSE06+SOC single point with band energies (12 atoms, 3×3×3 k-mesh, bands at 1 k-point): 3.1 min on 16 vCPUs (AMD EPYC).", "Together these used 66 vCPU-minutes."]}}